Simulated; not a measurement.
{"formula": "Hf4MnCu", "space_group": "P4/mmm", "property": "plasma frequency and Fermi velocity", "method": {"name": "r²SCAN", "program": "The DFT code and BoltzTraP2 26.3.1", "known_error": "In our tests on 28 metals, its plasma frequencies missed the measured ones by 13% in the median and were mostly too high, most of all in the magnets Fe and FeSn, at 1.7 and 2.6 times the measured."}, "notes": ["BoltzTraP2 interpolated the bands from 180 irreducible k-points. The sums over the Fermi surface are at 300 K, without spin–orbit coupling. The plasma frequency is Drude's, unscreened. All electrons are taken to have one mean free path λ, which isn't calculated. Correlations that make electrons heavier are left out.", "These are the figures of the magnetic order that is given, and can change much with that order.", "The remaining notes are on the crystal's structure and ground state.", "r²SCAN can give a metal moments that are too large, or that the real one lacks, and can choose the wrong order."], "structure": {"cell": {"a": 3.151, "c": 11.566}, "sites": [["Hf", "2g", 0, 0, 0.3498], ["Hf", "2h", 0.5, 0.5, 0.1657], ["Mn", "1a", 0, 0, 0], ["Cu", "1d", 0.5, 0.5, 0.5]], "relaxed_in": "r²SCAN", "starting_structure": "a calculated one from the Alexandria database"}, "values": {"plasma_frequency_eV": 3.44, "rms_fermi_velocity_1e5_m_per_s": 3.63, "resistivity_times_mean_free_path_1e-16_ohm_m2": 16.3, "lowest_plasma_frequency_eV": 2.4, "highest_plasma_frequency_eV": 3.86, "resistivity_times_mean_free_path_along_best_axis_1e-16_ohm_m2": 12.8, "resistivity_times_mean_free_path_along_worst_axis_1e-16_ohm_m2": 36.3, "spin_polarisation_of_current_percent": 0}, "ground_state": {"method": "r²SCAN", "program": "dft", "energy_above_hull_meV_per_atom": 52, "magnetic_order": "ferromagnetic"}, "notes_on_the_results": {"notes": ["The plasma frequency is 3.86 eV in the ab plane and 2.40 along c, with a root mean square of 3.44.", "The resistivity times λ is 12.8 × 10⁻¹⁶ Ω m² in the ab plane and 36.3 along c, with a harmonic mean of 16.3.", "The mean plasma frequency is 2.43 eV for the majority spin and 2.44 eV for the minority spin, which add in squares. In these sums the two spins have 0.21 and 0.45 states per eV and atom, with root-mean-square velocities of 4.53 and 3.11 × 10⁵ m/s. With one relaxation time, the current's spin polarisation is 0%."]}, "run_times": {"this_property": ["r²SCAN single point with band energies, 3 runs (6 atoms, 968 k-points, spin-polarised): from 15 s (bands at 84 k-points) to 48 s (bands at 320 k-points) on 16 vCPUs, summing to 97 s.", "BoltzTraP2, band interpolation and Boltzmann transport, 2 runs (6 atoms, 13 bands): 7 s (84 irreducible k-points) and 8 s (180 irreducible k-points) on 4 vCPUs (Intel Xeon).", "Together these used 27 vCPU-minutes."]}}